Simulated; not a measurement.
{"formula": "WMo6", "space_group": "I4/mmm", "property": "optical response and colour of a metal", "method": {"name": "r²SCAN", "program": "dft", "known_error": "In our tests on 21 metals, its reflectance near 633 nm missed the measured one by 4 percentage points in the median, but by 19 to 28 in copper, TiN and AuAl₂, and in an earlier test by 38 in VN."}, "notes": ["The spectrum is that of independent particles, without local fields or spin–orbit coupling. The free electrons' damping isn't calculated, but taken as 0.1 eV. The transitions between bands are smeared by 0.1 eV, and their lifetimes, which would smooth peaks and dips, are left out.", "A reflectance is a flat surface's at normal incidence, and the colour is that of its mirror reflection in daylight. They and ε are means over polarisations. The film is free-standing and has that mean ε, and the sunlight is AM1.5G. The sphere is far smaller than the wavelength, and a value for a range is a mean over photon energy.", "The lowest plasmon is taken as the first energy at which ε₁ rises through zero with an ε₂ under 2, or under 5 if that zero is sharp. The strongest peak of energy loss can lie far higher. Over 8 eV ε₁ often grazes zero, so the plasmon can be many eV wide, and another zero could have counted. Its energy hasn't been tested against measurement."], "structure": {"cell": {"a": 3.154, "c": 22.062}, "sites": [["W", "2a", 0, 0, 0], ["Mo", "4e", 0, 0, 0.143], ["Mo", "4e", 0, 0, 0.2856], ["Mo", "4e", 0, 0, 0.4284]], "relaxed_in": "r²SCAN", "starting_structure": "a guess, made by putting other elements into another crystal's structure, and relaxing or resizing it with learned potentials"}, "values": {"unscreened_plasma_energy_of_free_electrons_eV": 8.01, "least_unscreened_plasma_energy_over_polarisations_eV": 7.95, "polarisation_of_plasmon_and_onset": "none, as they are those of the mean ε", "lowest_plasmon_eV": 11.0, "interband_onset_eV": null, "reflectance_percent": {"450 nm": 60, "550 nm": 58, "633 nm": 59, "650 nm": 59}, "permittivity_at_633_nm": {"ε1": 3.9, "ε2": 31}, "interband_ε2": {"0.5 eV": 17, "0.75 eV": 20, "1 eV": 20, "1.25 eV": 19, "1.5 eV": 21, "2 eV": 30, "3 eV": 25, "5 eV": 23}, "colour_CIELAB": {"L*": 81, "a*": 1, "b*": -1, "C*": 1}, "sunlight_absorbed_by_an_opaque_piece_percent": 34, "daylight_through_a_10_nm_film_percent": 14, "width_of_hyperbolic_range_eV": 0.0, "absorption_of_a_small_sphere_in_water_um2_per_um3": {"400 to 700 nm": 8.9, "700 to 1350 nm": 4.7}, "mean_interband_ε2_from_800_to_2500_nm": 19}, "ground_state": {"method": "r²SCAN", "program": "dft", "energy_above_hull_meV_per_atom": 3, "magnetic_order": "none"}, "notes_on_the_results": {"notes": ["The free electrons' plasma energy is 8.01 eV (8.0 across c and 7.9 along c). The mean ε₁ first rises through zero at 1.50 eV, but with an ε₂ of 23 that is too damped to count as a plasmon. The lowest zero that is sharp, or has little loss, is the plasmon at 11.00 eV.", "Up to 8 eV, the mean ε₂ of the transitions between bands has local peaks of 31 at 2.5 eV and 29 at 4.6 eV. It is already over 1 at 0.3 eV, the lowest energy that is looked at, so no onset is given. A clear window, in which it stays under 1 just above the plasmon, is looked for only where the plasmon lies under 5 eV.", "Between 0.5 and 5 eV, a small sphere of it in water absorbs with its most prominent peak at 1.44 eV, where its cross-section for each volume is 7.1 μm² per μm³ and ε is −3.1 + 22i for the polarisation that absorbs most. By 5 eV that cross-section has risen further, to 19. The sphere's plasmon needs ε₁ near −3.5 and a small ε₂.", "From 4.27 eV to 4.33 eV, ε₁ is negative for one polarisation and positive for another. But to count as hyperbolic it has to be larger in size than ε₂ in both, and no such range is 0.05 eV wide. Within that stretch it comes nearest at 4.32 eV, where ε is 0.12 + 25i across c and −0.13 + 25i along c."]}, "run_times": {"this_property": ["r²SCAN single point with independent-particle optics (7 atoms, 675 k-points, 69 empty bands): 11 min on 4 vCPUs (AMD EPYC)."]}}